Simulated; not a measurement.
{"reaction": "BiH2(NEt2) → BiH2 + NEt2", "what": "Loss of NEt2 from (diethylamido)dihydridobismuth as a radical, in the gas", "ligands": {"NEt2": "diethylamido"}, "about": "Each species is calculated as one uncharged molecule in vacuum, in its lowest form found, whatever its form in a real solid, liquid or vapour. Molecules are chosen to fill series, and some have never been made.", "series": ["Loss of NEt2 from MH2(NEt2) as a radical, in the gas", "Loss of X from BiH2X as a radical, in the gas", "Loss of NEt2 from Bi(NEt2)Z2 as a radical, in the gas"], "method": {"program": "The DFT code, in Gaussian basis sets, with all electrons and scalar relativity (X2C).", "structures": "Shapes, conformers and spins were searched with the learned potential OrbMol-v2. The lowest few of each spin were then relaxed in PBE0-D3(BJ), which also gave the harmonic vibrations. That used x2c-TZVPPall on C and H, and the energies' basis on other atoms.", "energies": "Single points on those structures, each with a search for lower electronic states, in x2c-TZVPPall (quadruple zeta from K on) with added diffuse functions, and with no counterpoise correction. Open shells are unrestricted, and so is a singlet where that lowers it. Each species has the spin that is lowest in ωB97M-V, which is the main method. ωB97M(2) is a double hybrid.", "CCSD(T)": "On restricted Hartree–Fock orbitals, in x2c-TZVPPall, plus MP2's change on going to x2c-QZVPPall with added diffuse functions. Hf to Hg instead have cc-pwCVTZ-PP and cc-pwCVQZ-PP, with core potentials. The valence is correlated, with any shells just under it, and the rest is frozen. It isn't extrapolated to a complete basis.", "thermal_terms": "An ideal gas at 1 bar, of rigid rotors with PBE0-D3(BJ)'s unscaled harmonic vibrations. The entropy of modes under about 100 cm⁻¹ is damped by Grimme's formula. Only one conformer counts, so entropies and free energies of floppy molecules are rough. All the methods share these terms, and the spin–orbit shift.", "charges_and_bond_orders": "Intrinsic charges and spin populations come from the DFT code's own form of intrinsic atomic orbitals, and bond orders are Wiberg–Mayer indices in similar orbitals.", "spin_orbit_coupling": "Its shift is that of self-consistent two-component PBE0, in a triple-zeta basis with spin–orbit core potentials on heavy atoms. A light degenerate radical has its first-order lowering instead, and a free F, Cl or Br atom has its hydride's shift plus that lowering (an atom's from the DFT code's built-in PBE atom)."}, "check_against_measurements": "This reaction counts as unchecked, as the check had too few cases like it. On 36 measured main-group bond enthalpies (nearly all to H, halogens or alkyls, and none of them to Ga or In), ωB97M-V is off by a mean of 10 kJ/mol (3.1%), and passes the marks that were set beforehand.", "check_of_the_search": "Of 139 random reactions that were searched again, with 2.5 times the effort and other random starts, 0 of 263 species and 2 of 32 saddles came out over 4 kJ/mol lower. The largest fall in a barrier was 41 kJ/mol (13%). The reaction enthalpies moved by a mean of 0.1 kJ/mol (0.04%). That leaves out 1 whose repeat hadn't ended.", "products_less_reactants": {"enthalpy_at_298_K_kJ_per_mol": {"ωB97M-V": 152.9, "PBE0-D3(BJ)": 148.6, "r²SCAN-D4": 136.8, "ωB97M(2)": 165.4, "CCSD(T)": 165.1}, "agreement": "The 5 values agree on its sign. They span 29 kJ/mol, or 19% of ωB97M-V's.", "its_parts_kJ_per_mol": {"ωB97M-V electronic energy": 175.1, "spin–orbit shift": -9.1, "PBE0-D3(BJ) zero-point energy": -17.6, "heating to 298 K": 4.4}, "PBE0-D3(BJ)_entropy_at_298_K_J_per_mol_K": 172, "ωB97M-V_Gibbs_energy_at_1_bar_kJ_per_mol": {"298 K": 102, "500 K": 67, "700 K": 34}, "D3(BJ)_dispersion's_part_of_PBE0's_value_kJ_per_mol": 17.3}, "the_broken_bond_in_PBE0-D3(BJ)": {"ligand": "NEt2", "distances_Å": {"Bi–N": 2.14}, "bond_order": 0.87, "relaxed_force_constant_N_per_m": 212, "ligand's_intrinsic_charge_e": -0.32, "ligand's_Bader_charge_e": -0.45, "electronic_energy_to_part_the_unrelaxed_fragments_kJ_per_mol": 188, "their_relaxation_afterwards_kJ_per_mol": {"the rest": 0, "the ligand": -18}}, "ceilings_on_the_rate": {"method": "A rough ceiling, as no path was searched: the equilibrium constant, times the rate at which the two products would rejoin if every collision of hard spheres 5 Å across did so, and at most kT/h. A barrier to rejoining, a change of spin or the need to line up makes the real rate lower, perhaps by powers of ten. It's the forward rate alone, in the high-pressure limit, so a small molecule at a reactor's pressure can be far slower, and a surface far faster. The rates aren't checked against measurements, and an error of 10 kJ/mol changes one 8-fold at 300 °C. The methods share their entropies, whose error can be tenfold too, and isn't in the spread.", "200 °C": {"log10_of_the_rate_per_s": {"ωB97M-V": 1.8, "PBE0-D3(BJ)": 2.2, "r²SCAN-D4": 3.6, "ωB97M(2)": 0.4, "CCSD(T)": 0.4}, "spread_across_methods_in_powers_of_ten": 3.2, "in_ωB97M-V": {"set_by": "the products' parting", "ΔH_kJ_per_mol": 152, "log10_of_the_prefactor_of_exp(−ΔH/RT)_per_s": 18.6}}, "300 °C": {"log10_of_the_rate_per_s": {"ωB97M-V": 4.7, "PBE0-D3(BJ)": 5.0, "r²SCAN-D4": 6.1, "ωB97M(2)": 3.5, "CCSD(T)": 3.5}, "spread_across_methods_in_powers_of_ten": 2.6, "in_ωB97M-V": {"set_by": "the products' parting", "ΔH_kJ_per_mol": 151, "log10_of_the_prefactor_of_exp(−ΔH/RT)_per_s": 18.4}}, "400 °C": {"log10_of_the_rate_per_s": {"ωB97M-V": 6.7, "PBE0-D3(BJ)": 7.0, "r²SCAN-D4": 7.9, "ωB97M(2)": 5.7, "CCSD(T)": 5.7}, "spread_across_methods_in_powers_of_ten": 2.2, "in_ωB97M-V": {"set_by": "the products' parting", "ΔH_kJ_per_mol": 150, "log10_of_the_prefactor_of_exp(−ΔH/RT)_per_s": 18.3}}}, "species": [{"species": "BiH2(NEt2)", "name": "(diethylamido)dihydridobismuth", "formula": "C4H12BiN", "spin": "singlet", "starts_relaxed": {"by the learned potential": 32, "by DFT, until clearly higher": 3}, "in_PBE0-D3(BJ)": {"bonds_to_the_centre": [{"ligand": "H", "count": 1, "distances_Å": {"Bi–H": 1.808}, "bond_order": 0.93, "relaxed_force_constant_N_per_m": 178, "ligand's_intrinsic_charge_e": -0.14}, {"ligand": "H", "count": 1, "distances_Å": {"Bi–H": 1.789}, "bond_order": 0.97, "relaxed_force_constant_N_per_m": 194, "ligand's_intrinsic_charge_e": -0.11}, {"ligand": "NEt2", "count": 1, "distances_Å": {"Bi–N": 2.14}, "bond_order": 0.87, "relaxed_force_constant_N_per_m": 212, "ligand's_intrinsic_charge_e": -0.32}], "angles_degrees": {"H–Bi–H": [89], "H–Bi–N": [91, 97]}, "centre's_charge_e": {"intrinsic": 0.57, "Bader": 1.06}, "dipole_moment_D": 0.89, "highest_filled_level_eV": -6.04, "orbital_gap_eV": 5.35, "zero_point_energy_kJ_per_mol": 396.6, "entropy_at_298_K_J_per_mol_K": 408, "strongest_harmonic_infrared_bands_[cm⁻¹,km/mol]": [[1220, 60], [1747, 256], [1817, 237], [2951, 50], [3125, 80]], "atoms_Å": "Bi 0.000 0.000 0.000; H 0.834 -1.598 -0.147; H 1.600 0.797 0.077; C 0.950 -0.181 4.336; C 0.987 -0.498 2.850; N -0.170 0.011 2.134; C -1.455 -0.482 2.601; C -1.660 -1.991 2.557; H 0.158 -0.723 4.855; H 0.794 0.888 4.496; H 1.897 -0.465 4.799; H 1.125 -1.584 2.716; H 1.872 -0.029 2.413; H -1.609 -0.131 3.629; H -2.236 0.005 2.009; H -2.662 -2.252 2.905; H -1.547 -2.378 1.540; H -0.943 -2.515 3.191"}}, {"species": "BiH2", "name": "bismuth dihydride", "formula": "H2Bi", "spin": "doublet", "⟨S²⟩_in_ωB97M-V": 0.753, "starts_relaxed": {"by the learned potential": 8, "by DFT, until clearly higher": 3}, "in_PBE0-D3(BJ)": {"bonds_to_the_centre": [{"ligand": "H", "count": 2, "distances_Å": {"Bi–H": 1.788}, "bond_order": 0.99, "relaxed_force_constant_N_per_m": 197, "ligand's_intrinsic_charge_e": -0.09}], "angles_degrees": {"H–Bi–H": [90]}, "centre's_charge_e": {"intrinsic": 0.19, "Bader": 0.57}, "centre's_intrinsic_spin_population": 1.06, "dipole_moment_D": 0.89, "highest_filled_level_eV": -6.08, "orbital_gap_eV": 3.09, "zero_point_energy_kJ_per_mol": 26.5, "entropy_at_298_K_J_per_mol_K": 243, "strongest_harmonic_infrared_bands_[cm⁻¹,km/mol]": [[773, 23], [1827, 461]], "atoms_Å": "Bi 0.000 0.000 0.000; H -1.733 -0.134 -0.418; H 0.311 -1.560 -0.816"}}, {"species": "NEt2", "name": "diethylaminyl radical", "formula": "C4H10N", "smiles": "CC[N]CC", "spin": "doublet", "⟨S²⟩_in_ωB97M-V": 0.754}], "run_times": ["search over shapes, conformers and spins, with the learned potential OrbMol-v2, 3 runs (3 to 18 atoms): 12 to 108 s each on 4 vCPUs (AMD EPYC).", "PBE0-D3(BJ) relaxations and vibrations, in the DFT code (18 atoms): 390 s on 8 vCPUs (AMD EPYC).", "single points in four functionals, with PBE0's charges and bond orders, in the DFT code (18 atoms): 159 s on 8 vCPUs (AMD EPYC).", "PBE0-D3(BJ) relaxations and vibrations, in the DFT code, 2 runs (3 to 15 atoms): 48 to 92 s each on 4 vCPUs (AMD EPYC).", "single points in four functionals, with PBE0's charges and bond orders, in the DFT code, 2 runs (3 to 15 atoms): 35 to 64 s each on 4 vCPUs (AMD EPYC).", "PBE0 single points without and with spin–orbit coupling, in the DFT code (18 atoms): 13 s on 8 vCPUs (AMD EPYC).", "CCSD(T) in a triple-zeta basis, and MP2 in a quadruple-zeta one, in the DFT code, 2 runs (15 to 18 atoms): 129 to 269 s each on 16 vCPUs (AMD EPYC).", "PBE0 single points without and with spin–orbit coupling, in the DFT code, 2 runs (3 to 15 atoms): 5 to 57 s each on 4 vCPUs (AMD EPYC).", "CCSD(T) in a triple-zeta basis, and MP2 in a quadruple-zeta one, in the DFT code (3 atoms): 8 s on 4 vCPUs (AMD EPYC).", "PBE0-D3(BJ) single points of the two unrelaxed fragments, in the DFT code (15 atoms): 9 s on 4 vCPUs (AMD EPYC)."]}